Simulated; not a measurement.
{"material": "amorphous Ta₀.₇Y₀.₃O₁.₆N₀.₄ on GaN", "family": "amorphous insulators on GaN and silicon carbide", "design": {"channel": "GaN", "host": "Ta", "guest": "Y", "share": 0.3, "nitrogen": 0.2}, "what": "one cell of amorphous Ta₀.₇Y₀.₃O₁.₆N₀.₄", "formula": "Ta23Y10N13O53", "method": "Quenched from the melt with the learned potential PET-MAD, which also gave the vibrations, and relaxed with its cell in r²SCAN (our DFT code). The gap with vibrations is from one snapshot, so its difference from the gap at rest is noisy. A gap is at Γ. It passes over one filled level for every 20 anions, and up to as many empty ones that are spread over fewer than ten atoms. The optical permittivity is from r²SCAN in VASP.", "check_against_measurements": {"summary": "Barriers for holes were compared with 18 photoemission values from three groups, mostly of simple oxides on GaN. A change of insulator within one group's values was 0.63 eV off, against 1.03 eV for predicting no change, but among the metal oxides alone it was hardly better than predicting no change. Barriers for electrons failed the same check (1.6 eV off, no better than no change), and oxynitrides, the interface's own dipole and the other properties are unchecked.", "properties": {"barrier for holes": {"bar": "missed, with an error in a change of 0.63 eV, where 0.5 was allowed and predicting no change gives 1.03", "least_change_taken_as_resolved": "0.65 eV"}}, "failed": {"barrier for electrons": "an error in a change of 1.63 eV, against a bar of 0.50 and 1.60 for predicting no change"}}, "known_limit": "Against 12 measured cases on GaN and SiC, ten of this method's conduction edges were within about 0.8 eV, as often high as low. MgO's was about 3 eV too low, and that of an oxide of Al and Ti 1.5 eV too high. So a change in the barrier for electrons between insulators was no better than predicting none.", "caveats": ["By our own rule, a cell is partly crystallised if its cations' strongest Bragg peak is over half a perfect crystal's. Glassy ones have 0.15 to 0.4 of it, and some lie between.", "The hybrid's gaps of these glasses can miss those of real films by about 2 eV either way. Silica's is 9.9 eV against a measured 8.9 (Afanas'ev and Stesmans, 2000), and MgO's barriers on GaN are 2.3 eV for holes and 0.1 for electrons, against a measured 1.2 and 2.8 (Supardan and colleagues, 2019)."], "quench_ps": 13.8, "partly_crystallised": false, "density_g_cm3": 6.867, "optical_permittivity_zz": 4.332, "gap_ev": {"r2scan": 3.355, "hse06": 4.245, "dielectric_dependent_pbe0": 4.842, "dielectric_dependent_pbe0_with_vibrations": 4.812}, "cations": {"Ta": {"anions_around": 5.522, "median_bond_angstrom": 1.983}, "Y": {"anions_around": 6.7, "median_bond_angstrom": 2.346}}, "largest_force_left_ev_angstrom": 0.042, "structure_from_learned_potential": {"lattice_angstrom": [[11.408, 0.0, 0.0], [0.0, 11.408, 0.0], [0.0, 0.0, 11.408]], "sites_fractional": [["O", 0.155, 0.7756, 0.9329], ["Ta", 0.3451, 0.3221, 0.2191], ["Ta", 0.3417, 0.4786, 0.8959], ["O", 0.4766, 0.9393, 0.3248], ["N", 0.9642, 0.9639, 0.7472], ["O", 0.8199, 0.6347, 0.073], ["O", 0.7572, 0.4102, 0.9731], ["Ta", 0.9349, 0.6161, 0.4526], ["O", 0.2503, 0.0167, 0.3194], ["O", 0.6375, 0.7909, 0.4368], ["Ta", 0.0152, 0.875, 0.614], ["O", 0.5795, 0.9628, 0.9022], ["O", 0.9263, 0.1632, 0.5738], ["O", 0.4994, 0.4332, 0.8535], ["N", 0.5815, 0.2111, 0.973], ["Ta", 0.8716, 0.2464, 0.9293], ["O", 0.6031, 0.5204, 0.3568], ["O", 0.3042, 0.0706, 0.5426], ["Ta", 0.8345, 0.7877, 0.1586], ["O", 0.8401, 0.9534, 0.5543], ["O", 0.2592, 0.1853, 0.1392], ["Ta", 0.7798, 0.6488, 0.6989], ["O", 0.2172, 0.6199, 0.2065], ["O", 0.9665, 0.3021, 0.089], ["Y", 0.8408, 0.3451, 0.5675], ["O", 0.1415, 0.7833, 0.6723], ["O", 0.0741, 0.6742, 0.4071], ["N", 0.0762, 0.0549, 0.1142], ["Y", 0.3406, 0.7075, 0.6297], ["O", 0.774, 0.2532, 0.4173], ["Ta", 0.2282, 0.0052, 0.1536], ["Y", 0.1761, 0.5115, 0.3649], ["N", 0.2882, 0.5614, 0.7656], ["O", 0.9528, 0.3964, 0.8784], ["O", 0.9823, 0.459, 0.4448], ["O", 0.222, 0.8413, 0.1306], ["O", 0.4937, 0.9271, 0.578], ["Ta", 0.6714, 0.6642, 0.3355], ["O", 0.8298, 0.8859, 0.0303], ["O", 0.673, 0.5456, 0.7615], ["O", 0.0029, 0.7613, 0.1557], ["Y", 0.3757, 0.1905, 0.957], ["Ta", 0.5018, 0.9797, 0.7538], ["O", 0.0223, 0.1836, 0.326], ["O", 0.8161, 0.9243, 0.2692], ["Ta", 0.3553, 0.9566, 0.4419], ["Ta", 0.075, 0.225, 0.1766], ["O", 0.8218, 0.2492, 0.7521], ["Ta", 0.6706, 0.9201, 0.5595], ["Y", 0.1007, 0.64, 0.7959], ["O", 0.4435, 0.243, 0.3191], ["Ta", 0.2392, 0.4105, 0.6198], ["O", 0.4134, 0.1053, 0.7847], ["N", 0.2407, 0.3401, 0.9038], ["Y", 0.8659, 0.0845, 0.3969], ["O", 0.0435, 0.5739, 0.0009], ["O", 0.3354, 0.0067, 0.0192], ["N", 0.0166, 0.1747, 0.892], ["O", 0.6498, 0.334, 0.19], ["N", 0.1657, 0.252, 0.6765], ["Y", 0.1421, 0.1607, 0.5064], ["Ta", 0.8812, 0.5375, 0.957], ["O", 0.4332, 0.7487, 0.1474], ["Y", 0.9755, 0.9836, 0.9487], ["N", 0.6597, 0.7691, 0.2022], ["Ta", 0.633, 0.9244, 0.2774], ["O", 0.4067, 0.8423, 0.7837], ["Ta", 0.1351, 0.6941, 0.0854], ["Ta", 0.6694, 0.0767, 0.9986], ["O", 0.6718, 0.0209, 0.4171], ["Ta", 0.4023, 0.5934, 0.1472], ["Ta", 0.8393, 0.0791, 0.7003], ["Ta", 0.5397, 0.4599, 0.6807], ["N", 0.8356, 0.6578, 0.323], ["O", 0.1707, 0.3585, 0.2293], ["N", 0.4187, 0.3557, 0.075], ["O", 0.695, 0.7879, 0.6697], ["Ta", 0.5996, 0.3767, 0.0487], ["O", 0.0632, 0.9757, 0.4977], ["N", 0.8907, 0.6402, 0.8257], ["Y", 0.6059, 0.3303, 0.3792], ["N", 0.6666, 0.0358, 0.6836], ["N", 0.3115, 0.6093, 0.005], ["O", 0.3009, 0.8126, 0.4759], ["O", 0.5504, 0.539, 0.0885], ["Ta", 0.1009, 0.3096, 0.8151], ["O", 0.9193, 0.7319, 0.5894], ["O", 0.0905, 0.4599, 0.713], ["O", 0.2141, 0.3434, 0.4681], ["O", 0.8025, 0.0736, 0.8747], ["O", 0.3688, 0.4806, 0.281], ["O", 0.3997, 0.3708, 0.6458], ["O", 0.8067, 0.1564, 0.0626], ["Y", 0.3577, 0.8184, 0.9738], ["O", 0.4987, 0.5964, 0.6099], ["O", 0.6165, 0.0224, 0.148], ["O", 0.8121, 0.5445, 0.5731], ["O", 0.2485, 0.5579, 0.5354], ["O", 0.6378, 0.374, 0.581]]}, "structure_after_r2scan": {"lattice_angstrom": [[11.467, 0.215, 0.033], [0.215, 10.924, 0.227], [0.033, 0.227, 11.748]], "sites_fractional": [["O", 0.0996, 0.795, 0.9287], ["Ta", 0.3442, 0.3144, 0.2113], ["Ta", 0.3411, 0.4921, 0.8897], ["O", 0.4843, 0.944, 0.3353], ["N", 0.9631, 0.9553, 0.7434], ["O", 0.828, 0.6291, 0.0828], ["O", 0.7585, 0.4066, 0.9764], ["Ta", 0.9431, 0.6039, 0.4641], ["O", 0.2416, 0.9983, 0.2949], ["O", 0.6491, 0.7942, 0.4471], ["Ta", 0.0081, 0.8782, 0.6085], ["O", 0.5773, 0.9501, 0.9115], ["O", 0.9078, 0.1669, 0.5806], ["O", 0.5012, 0.4415, 0.8487], ["N", 0.5863, 0.2052, 0.9736], ["Ta", 0.8651, 0.2424, 0.9178], ["O", 0.615, 0.5087, 0.3529], ["O", 0.2932, 0.0904, 0.5105], ["Ta", 0.8404, 0.7729, 0.1733], ["O", 0.8344, 0.9394, 0.5588], ["O", 0.2542, 0.1907, 0.1297], ["Ta", 0.7793, 0.6469, 0.6933], ["O", 0.2273, 0.6137, 0.1915], ["O", 0.9723, 0.322, 0.0874], ["Y", 0.8079, 0.3487, 0.5717], ["O", 0.1443, 0.7943, 0.6634], ["O", 0.0816, 0.6643, 0.4185], ["N", 0.0722, 0.0617, 0.1092], ["Y", 0.3424, 0.7279, 0.6377], ["O", 0.7699, 0.2585, 0.4162], ["Ta", 0.2257, 0.0064, 0.1347], ["Y", 0.2148, 0.5292, 0.3685], ["N", 0.2769, 0.5783, 0.7656], ["O", 0.9459, 0.3954, 0.8666], ["O", 0.9645, 0.4379, 0.4878], ["O", 0.2319, 0.8398, 0.0956], ["O", 0.4926, 0.929, 0.5913], ["Ta", 0.6957, 0.6463, 0.3678], ["O", 0.8247, 0.888, 0.0503], ["O", 0.7029, 0.4999, 0.7257], ["O", 0.0129, 0.7555, 0.1575], ["Y", 0.3844, 0.1992, 0.9451], ["Ta", 0.5093, 0.9791, 0.758], ["O", 0.0148, 0.1911, 0.3228], ["O", 0.8172, 0.9245, 0.2825], ["Ta", 0.3441, 0.9676, 0.4191], ["Ta", 0.0733, 0.2333, 0.178], ["O", 0.805, 0.2473, 0.7561], ["Ta", 0.6596, 0.927, 0.5563], ["Y", 0.0826, 0.6571, 0.7922], ["O", 0.4353, 0.218, 0.3083], ["Ta", 0.2371, 0.4257, 0.6303], ["O", 0.4214, 0.1145, 0.78], ["N", 0.2407, 0.3505, 0.8957], ["Y", 0.8685, 0.0847, 0.4026], ["O", 0.0497, 0.5693, 0.9911], ["O", 0.3431, 0.0175, 0.0111], ["N", 0.0132, 0.1694, 0.8882], ["O", 0.6417, 0.3196, 0.1894], ["N", 0.1624, 0.2545, 0.6828], ["Y", 0.1238, 0.1856, 0.5135], ["Ta", 0.8847, 0.5323, 0.964], ["O", 0.4447, 0.742, 0.1546], ["Y", 0.9784, 0.9644, 0.9506], ["N", 0.6715, 0.7552, 0.2293], ["Ta", 0.6428, 0.9188, 0.2878], ["O", 0.4125, 0.8411, 0.7931], ["Ta", 0.1379, 0.6943, 0.0703], ["Ta", 0.6778, 0.0615, 0.0038], ["O", 0.6678, 0.0342, 0.4223], ["Ta", 0.4087, 0.5843, 0.1384], ["Ta", 0.8314, 0.0743, 0.7054], ["Ta", 0.5387, 0.4533, 0.6801], ["N", 0.8587, 0.6442, 0.3247], ["O", 0.1776, 0.359, 0.2441], ["N", 0.4165, 0.3669, 0.0697], ["O", 0.6824, 0.7826, 0.6819], ["Ta", 0.6025, 0.3704, 0.0489], ["O", 0.0502, 0.9911, 0.4952], ["N", 0.8689, 0.6404, 0.8352], ["Y", 0.5953, 0.3113, 0.3748], ["N", 0.6657, 0.0352, 0.6875], ["N", 0.3204, 0.6273, 0.9953], ["O", 0.3054, 0.8187, 0.4733], ["O", 0.5586, 0.5429, 0.0721], ["Ta", 0.0999, 0.3113, 0.8176], ["O", 0.9329, 0.7049, 0.6119], ["O", 0.0894, 0.4731, 0.7156], ["O", 0.208, 0.3633, 0.4822], ["O", 0.8021, 0.0588, 0.8753], ["O", 0.3869, 0.4714, 0.2785], ["O", 0.3933, 0.3724, 0.6621], ["O", 0.8093, 0.1534, 0.0542], ["Y", 0.405, 0.8299, 0.9835], ["O", 0.5026, 0.6034, 0.6198], ["O", 0.6188, 0.0095, 0.1498], ["O", 0.7716, 0.5855, 0.5305], ["O", 0.2733, 0.5701, 0.5387], ["O", 0.6115, 0.3572, 0.5677]]}, "run_times": ["r²SCAN and HSE06 on the channel's crystal in our DFT code (4 atoms): 11 s on 16 vCPUs (Intel Xeon).", "melt, quench and vibrations of the glass with PET-MAD, 6 runs (99 atoms): 1,079 to 2,086 s each on 4 vCPUs (AMD EPYC, Intel Xeon).", "r²SCAN relaxation of the glass in our DFT code, 6 runs (99 atoms): 281 to 701 s each on 16 vCPUs (Intel Xeon).", "levels of the glass in our DFT code, once with HSE06 and twice with dielectric-dependent PBE0, 6 runs (99 atoms): 292 to 492 s each on 16 vCPUs (Intel Xeon).", "melt and quench of the insulator on the channel with PET-MAD, 10 runs (284 atoms): 744 to 3,537 s each on 16 vCPUs (AMD EPYC, Intel Xeon).", "r²SCAN relaxation of the stack in our DFT code, 10 runs (374 atoms): 441 to 2,018 s each on 16 vCPUs (Intel Xeon)."]}